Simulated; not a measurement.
{"material": "amorphous SiO₂/largely crystalline HfO₂ with an oxide layer of 75% Th and 25% Ge", "family": "dipole layers between amorphous silica and largely crystalline hafnia", "design": {"dopant": "Ge", "codopant": "Th", "share": 75}, "added_cations_1e14_per_cm2": {"Ge": 1.81, "Th": 5.44}, "method": "Learned potentials made this structure. NEP89 quenched the two films, and PET-MAD relaxed them, and then, with every mass set to 25 u, melted the middle of the stack at 5000 K, held it at 3200 K for 4.5 ps, cooled it to 1400 K in 9 ps and then to 100 K, and relaxed it. r²SCAN at 500 eV (PAW, Γ point, dipole correction) then relaxed it for up to 12 steps, towards 0.12 eV/Å. Atoms tagged 0 stayed where the potentials put them, and those tagged 2 moved as one body. The undoped stacks' and crystalline oxides' values were calculated beforehand in the DFT code, with the same PAW files. A threshold shift is the vacuum step of a blank, which is the same stack with a layer of HfO₂, less this stack's.", "check_against_measurements": "This method missed its check: for six elements, differences between mean shifts were 0.32 V off, where 0.25 was allowed and predicting no change gives 0.44. That supports a large change's direction, and not its size. The other quantities are unchecked. No measured shift was compared for Ge. No measured shift was compared for Th.", "limits": "There is no silicon channel, gate metal or fixed charge, and the layer was put at the interface by hand. The potentials have no explicit long-range electrostatics. PET-MAD's energies favour large dipoles more than r²SCAN's do, so it probably exaggerates differences between layers. The slab's free faces can set its gap. The melt's height is fixed by an assumed volume for each oxide, which the added thickness mostly repeats.", "note": "This is one small glass. Its step scatters from glass to glass by 0.6 to 1.2 V, depending on the layer, so only the mean of many is a prediction. A state's shares are as the DFT code divides it among the atoms, and another division would give other shares.", "zero_of_the_shifts": "The blank only adds HfO₂ to HfO₂, which should shift nothing, yet its vacuum step lies 0.26 ± 0.05 V from that of the stack with no layer, for an unknown cause. So the zero of these shifts is unsure by about that much, and those from the blank were mostly more negative than the measured ones.", "threshold_shift_of_all_cells_V": {"mean": -0.305, "standard_error": 0.062, "cells": 126, "mean_from_the_stack_with_no_layer": -0.036}, "r2SCAN": {"vacuum_step_hafnia_less_silica_eV": -1.458, "slab_gap_eV": 4.052, "highest_filled_state_shares": {"O": 0.95, "Si": 0.0, "Hf": 0.05, "Th": 0.0, "Ge": 0.0}, "lowest_empty_state_shares": {"O": 0.52, "Si": 0.01, "Hf": 0.29, "Th": 0.15, "Ge": 0.03}, "threshold_shift_V": 0.507, "largest_force_left_eV_per_angstrom": 0.07, "dopants": {"Ge": {"effective_coordination_number": 3.95, "oxygen_bond_angstrom": 1.761, "share_of_its_oxygens_on_Si": 0.29, "share_of_its_oxygens_on_Hf": 0.43}, "Th": {"effective_coordination_number": 5.24, "oxygen_bond_angstrom": 2.319, "share_of_its_oxygens_on_Si": 0.41, "share_of_its_oxygens_on_Hf": 0.36}}, "Si_O_Si_bridges": 43, "oxygens_on_one_Si": 11, "O_O_bonds": 0}, "structure_from_the_learned_potentials": {"cell_angstrom": [10.5, 10.5, 30.0], "elements": "O O O O Si O O Si O O O Si O O Si O O Si O O O O O O O O O O Si O Si O Si O O Si O Si O O O O Si O Si O O Si O O Si Si Si O O Si O O O O O Si Si O Si Si O Si Si Si O O O O O O O O O O Hf Hf Hf Hf Hf O Hf O O Hf Hf O O O O O O O O Hf O O O Hf Hf O Hf O O Hf Hf O Hf O O Hf O O O O O O Hf O O Hf Hf Hf O O Hf Hf Hf O Hf O O O O O O O O O O O Th O Th Th Th O O Th O O O O Ge Ge O O O Th O O O O", "tags": "010000101011000010001100101101100111011101101010101010001111111000110110212121212221211122121222221122121221111222212111122112112111222211111221111111111111111111111111", "positions_angstrom": [[1.927, 1.31, 7.835], [8.326, 9.039, 12.318], [3.949, 4.829, 6.064], [0.362, 1.265, 5.714], [1.901, 1.433, 6.202], [4.692, 8.739, 5.58], [6.362, 5.025, 10.437], [2.369, 4.428, 6.194], [0.908, 1.74, 12.628], [0.579, 6.617, 7.638], [1.538, 4.704, 11.88], [5.751, 5.61, 11.834], [9.398, 4.539, 7.415], [5.057, 4.369, 8.265], [8.849, 8.543, 6.26], [2.846, 0.21, 5.688], [0.91, 9.544, 12.191], [0.757, 1.27, 8.952], [10.086, 7.746, 5.538], [2.122, 8.178, 6.059], [10.33, 0.181, 14.362], [9.719, 6.226, 12.066], [7.41, 8.107, 5.627], [7.438, 3.297, 8.64], [6.595, 0.526, 11.611], [5.612, 6.641, 6.874], [4.945, 8.05, 9.831], [2.48, 8.161, 10.652], [5.364, 5.053, 6.834], [9.148, 1.02, 11.588], [5.284, 1.112, 10.786], [6.166, 9.104, 7.698], [8.04, 3.655, 7.163], [9.667, 3.648, 11.785], [0.03, 5.155, 9.736], [8.924, 8.381, 9.44], [9.86, 1.13, 8.147], [1.062, 0.188, 13.303], [4.07, 1.263, 11.842], [0.549, 2.383, 10.089], [2.357, 2.89, 5.64], [8.252, 9.841, 9.804], [8.365, 7.267, 12.107], [6.804, 4.389, 6.353], [10.252, 2.188, 11.502], [1.598, 4.3, 7.65], [4.409, 8.958, 12.312], [5.981, 8.136, 6.39], [6.825, 10.124, 14.612], [1.528, 5.65, 5.439], [4.575, 7.495, 16.364], [9.491, 1.085, 6.56], [6.1, 3.834, 9.396], [8.904, 10.156, 6.108], [3.611, 9.394, 7.886], [0.962, 7.053, 6.12], [5.195, 4.404, 12.741], [10.462, 8.329, 9.97], [8.176, 7.337, 10.411], [1.267, 10.49, 9.814], [5.456, 2.615, 10.225], [8.055, 10.333, 11.331], [4.011, 7.928, 11.167], [8.875, 8.168, 7.834], [4.966, 9.235, 8.777], [0.256, 5.11, 8.153], [4.323, 6.405, 11.61], [0.035, 5.004, 11.36], [3.306, 9.262, 6.286], [1.184, 9.116, 10.639], [5.072, 0.152, 9.536], [8.444, 2.309, 6.34], [2.535, 6.618, 24.499], [4.658, 8.239, 17.841], [2.53, 1.369, 24.502], [9.539, 1.954, 19.219], [6.032, 9.058, 24.557], [1.081, 3.136, 19.936], [4.28, 1.408, 22.547], [4.512, 2.335, 14.253], [9.533, 5.247, 23.027], [4.283, 2.662, 24.131], [0.784, 7.91, 24.129], [9.883, 4.087, 19.262], [7.781, 7.911, 24.129], [9.363, 7.891, 19.883], [0.817, 8.006, 19.386], [1.341, 7.998, 17.422], [7.782, 1.411, 22.547], [0.783, 2.66, 24.13], [0.612, 1.055, 20.307], [2.533, 9.059, 24.561], [9.218, 4.247, 14.631], [0.784, 4.132, 22.741], [0.779, 1.41, 22.545], [2.533, 3.81, 24.559], [9.531, 6.615, 24.499], [7.78, 6.661, 22.544], [1.804, 1.523, 16.748], [1.596, 6.102, 16.728], [6.031, 6.617, 24.499], [9.533, 3.806, 24.552], [2.172, 3.439, 14.648], [2.535, 10.497, 23.032], [7.949, 2.37, 17.505], [6.032, 1.368, 24.502], [6.032, 5.247, 23.028], [6.109, 7.994, 20.171], [9.252, 5.259, 20.785], [7.869, 6.771, 20.461], [4.366, 1.349, 20.437], [7.782, 9.384, 22.741], [6.033, 10.497, 23.032], [9.533, 9.055, 24.553], [6.033, 3.809, 24.556], [7.753, 1.542, 20.445], [4.28, 6.658, 22.542], [7.429, 8.719, 17.457], [4.305, 5.522, 18.878], [2.538, 0.645, 20.915], [5.946, 2.668, 20.649], [4.282, 4.132, 22.742], [4.282, 7.909, 24.129], [9.39, 0.261, 20.981], [2.664, 7.952, 20.118], [7.783, 2.662, 24.13], [6.033, 9.522, 18.862], [5.86, 4.157, 19.264], [4.283, 9.382, 22.743], [2.808, 5.371, 20.941], [2.534, 4.378, 19.27], [4.257, 6.853, 20.437], [9.534, 10.497, 23.03], [0.786, 9.383, 22.743], [2.533, 5.247, 23.029], [7.782, 4.133, 22.74], [6.103, 0.134, 20.811], [7.836, 3.471, 19.391], [4.296, 0.045, 18.897], [8.812, 1.255, 16.131], [6.06, 5.472, 20.88], [9.533, 1.365, 24.502], [0.782, 6.658, 22.545], [0.632, 6.09, 15.061], [2.093, 4.19, 17.246], [6.922, 6.536, 12.458], [3.242, 3.396, 12.636], [8.905, 6.706, 16.373], [3.882, 2.87, 16.253], [2.764, 10.024, 17.17], [0.22, 2.647, 15.459], [9.552, 3.71, 17.281], [6.028, 6.796, 16.045], [4.67, 10.479, 13.917], [4.016, 8.706, 15.451], [3.486, 6.305, 16.262], [4.388, 0.736, 16.309], [2.389, 0.178, 14.18], [7.368, 6.962, 17.162], [9.407, 5.952, 14.77], [6.163, 3.318, 17.326], [8.755, 7.369, 13.92], [3.956, 2.918, 19.111], [8.619, 9.494, 15.224], [7.31, 5.945, 18.582], [7.2, 0.776, 18.599], [0.823, 5.753, 18.783], [0.964, 10.012, 19.054]]}, "structure_after_r2SCAN": {"cell_angstrom": [10.5, 10.5, 30.0], "elements": "O O O O Si O O Si O O O Si O O Si O O Si O O O O O O O O O O Si O Si O Si O O Si O Si O O O O Si O Si O O Si O O Si Si Si O O Si O O O O O Si Si O Si Si O Si Si Si O O O O O O O O O O Hf Hf Hf Hf Hf O Hf O O Hf Hf O O O O O O O O Hf O O O Hf Hf O Hf O O Hf Hf O Hf O O Hf O O O O O O Hf O O Hf Hf Hf O O Hf Hf Hf O Hf O O O O O O O O O O O Th O Th Th Th O O Th O O O O Ge Ge O O O Th O O O O", "tags": "010000101011000010001100101101100111011101101010101010001111111000110110212121212221211122121222221122121221111222212111122112112111222211111221111111111111111111111111", "positions_angstrom": [[1.927, 1.31, 7.835], [8.254, 9.062, 12.3], [3.949, 4.829, 6.064], [0.362, 1.265, 5.714], [1.901, 1.433, 6.202], [4.692, 8.739, 5.58], [6.347, 5.015, 10.448], [2.369, 4.428, 6.194], [0.829, 1.738, 12.619], [0.579, 6.617, 7.638], [1.451, 4.708, 11.91], [5.698, 5.607, 11.824], [9.398, 4.539, 7.415], [5.057, 4.369, 8.265], [8.849, 8.543, 6.26], [2.846, 0.21, 5.688], [0.841, 9.538, 12.193], [0.757, 1.27, 8.952], [10.086, 7.746, 5.538], [2.122, 8.178, 6.059], [10.247, 0.179, 14.359], [9.638, 6.23, 12.046], [7.41, 8.107, 5.627], [7.438, 3.297, 8.64], [6.546, 0.548, 11.618], [5.612, 6.641, 6.874], [4.918, 8.043, 9.819], [2.434, 8.159, 10.642], [5.364, 5.053, 6.834], [9.098, 1.029, 11.549], [5.24, 1.125, 10.776], [6.166, 9.104, 7.698], [8.04, 3.655, 7.163], [9.583, 3.648, 11.735], [0.015, 5.164, 9.731], [8.879, 8.395, 9.435], [9.86, 1.13, 8.147], [0.978, 0.19, 13.298], [4.008, 1.268, 11.809], [0.535, 2.39, 10.082], [2.357, 2.89, 5.64], [8.188, 9.852, 9.782], [8.292, 7.284, 12.085], [6.804, 4.389, 6.353], [10.2, 2.199, 11.473], [1.598, 4.3, 7.65], [4.371, 8.938, 12.288], [5.981, 8.136, 6.39], [6.688, 10.107, 14.625], [1.528, 5.65, 5.439], [4.46, 7.479, 16.305], [9.491, 1.085, 6.56], [6.099, 3.834, 9.396], [8.904, 10.156, 6.108], [3.611, 9.394, 7.886], [0.962, 7.053, 6.12], [5.156, 4.414, 12.752], [10.411, 8.352, 9.973], [8.117, 7.352, 10.392], [1.258, 10.498, 9.825], [5.431, 2.62, 10.208], [7.997, 10.348, 11.308], [3.966, 7.91, 11.142], [8.875, 8.168, 7.834], [4.966, 9.235, 8.777], [0.256, 5.11, 8.153], [4.262, 6.376, 11.561], [-0.034, 5.01, 11.354], [3.306, 9.262, 6.286], [1.144, 9.118, 10.64], [5.064, 0.152, 9.53], [8.444, 2.309, 6.34], [2.323, 6.608, 24.5], [4.514, 8.233, 17.777], [2.319, 1.359, 24.503], [9.325, 1.926, 19.198], [5.82, 9.048, 24.559], [0.867, 3.1, 19.913], [4.068, 1.398, 22.549], [4.41, 2.323, 14.251], [9.321, 5.237, 23.029], [4.071, 2.652, 24.133], [0.572, 7.9, 24.131], [9.671, 4.073, 19.25], [7.57, 7.901, 24.13], [9.186, 7.849, 19.884], [0.64, 7.972, 19.357], [1.226, 7.985, 17.41], [7.57, 1.401, 22.548], [0.571, 2.65, 24.132], [0.407, 1.025, 20.285], [2.321, 9.049, 24.562], [9.224, 4.286, 14.606], [0.572, 4.122, 22.743], [0.567, 1.4, 22.547], [2.321, 3.8, 24.56], [9.319, 6.605, 24.501], [7.568, 6.651, 22.546], [1.668, 1.505, 16.737], [1.493, 6.101, 16.709], [5.819, 6.607, 24.501], [9.321, 3.796, 24.554], [2.06, 3.429, 14.648], [2.323, 10.487, 23.034], [7.79, 2.32, 17.505], [5.82, 1.358, 24.503], [5.82, 5.237, 23.03], [5.903, 7.965, 20.161], [9.042, 5.231, 20.79], [7.676, 6.754, 20.456], [4.153, 1.309, 20.426], [7.57, 9.374, 22.743], [5.821, 10.487, 23.033], [9.321, 9.045, 24.554], [5.821, 3.799, 24.558], [7.544, 1.512, 20.44], [4.068, 6.648, 22.544], [7.278, 8.694, 17.49], [4.103, 5.489, 18.875], [2.326, 0.616, 20.921], [5.743, 2.627, 20.643], [4.07, 4.122, 22.744], [4.07, 7.899, 24.131], [9.191, 0.257, 20.985], [2.475, 7.912, 20.111], [7.571, 2.652, 24.132], [5.847, 9.491, 18.85], [5.662, 4.115, 19.269], [4.071, 9.372, 22.744], [2.608, 5.334, 20.946], [2.318, 4.355, 19.265], [4.065, 6.807, 20.435], [9.322, 10.487, 23.031], [0.574, 9.373, 22.744], [2.321, 5.237, 23.031], [7.57, 4.123, 22.742], [5.897, 0.108, 20.817], [7.636, 3.441, 19.395], [4.106, 0.017, 18.89], [8.681, 1.233, 16.131], [5.857, 5.442, 20.88], [9.321, 1.355, 24.504], [0.57, 6.648, 22.546], [0.553, 6.243, 15.041], [1.939, 4.178, 17.228], [6.834, 6.582, 12.438], [3.182, 3.415, 12.642], [8.779, 6.735, 16.336], [3.745, 2.842, 16.247], [2.619, 9.995, 17.119], [0.102, 2.628, 15.465], [9.361, 3.677, 17.279], [5.921, 6.792, 16.008], [4.587, 10.465, 13.889], [3.899, 8.675, 15.378], [3.38, 6.276, 16.236], [4.255, 0.702, 16.309], [2.3, 0.169, 14.183], [7.246, 6.952, 17.147], [9.346, 5.994, 14.737], [5.98, 3.274, 17.347], [8.671, 7.388, 13.886], [3.739, 2.889, 19.128], [8.498, 9.49, 15.19], [7.156, 5.924, 18.566], [7.008, 0.739, 18.6], [0.647, 5.742, 18.764], [0.76, 9.983, 19.041]]}, "run_times": ["melt and quench of 2 cells with the learned potential PET-MAD, 64 runs (168 atoms): 3,576 to 6,918 s each on 4 vCPUs (AMD EPYC, Intel Xeon).", "r²SCAN relaxation, 127 runs (168 atoms): 183 to 1,219 s each on 16 vCPUs (AMD EPYC, Intel Xeon).", "HSE06 single point, 4 runs (168 atoms): 518 to 1,259 s each on 16 vCPUs (AMD EPYC, Intel Xeon)."]}